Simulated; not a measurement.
{"material": "amorphous Zr₂Al₂O₇", "defect": "V in place of Zr", "method": "These results are calculated by density functional theory, in the hybrid HSE06 unless a key names another functional. The film is modelled by 6 periodic cells, with no surface, which were chosen from 8 for a low energy and a wide gap. First the learned potential PET-MAD-S 1.6 quenched them from the melt at about 60 K/ps, with springs to keep hot anions from pairing. r²SCAN then aged each by keeping whichever of over 100 local disturbances lowered it, and r²SCAN+rVV10 relaxed it to zero stress. Plain r²SCAN then relaxed its atoms once more. Each site is a random Zr atom of a cell. The film only relaxes about the defect, and isn't melted or annealed with it, so an impurity that was there during growth may be bonded otherwise. Our plane-wave PAW DFT code relaxed each charge at fixed volume and spin, first in r²SCAN (500 eV) from distorted starts and from the neighbouring charges' structures, and then in HSE06 (450 eV) from the best of those, at Γ. Spin–orbit coupling and zero-point motion are left out. Charged cells have Kumagai and Oba's correction, and vertical levels that of Gake et al., both in our own code, with the film's dielectric constants from perturbation theory in r²SCAN, at Γ in one to three of its cells.", "known_error": "In our tests, mostly on vacancies, H and main-group guests in oxides and nitrides, a site's thermodynamic level in HSE06 moved by 0.05 eV in VASP at the same structures (root mean square), by 0.2 in a cell four times as large, and by 0.2 with 60% more starts, which moved a mean of six sites by 0.1. Most hardly moved, and a few by 1 eV or more. Those starts moved HSE06's vertical levels by 0.4 eV, and formation energies in both HSE06 and r²SCAN by 0.2, apart from two sites in Si₃N₄. Where we compared them, HSE06's gaps of such cells lay from about 1.5 eV under measured ones (SiO₂ and AlN) to about 1 over (Nb₂O₅), so whether a level near an edge is in a real film's gap isn't settled.", "check_against_measurements": "In HSE06, eleven vertical levels in amorphous oxides were 0.9 eV from measured absorption, photoemission and detrapping energies (root mean square), which misses our bar of 0.6, though an absorption also has the attraction that these leave out. The error in a change was 1.2 eV, against 2.1 for predicting none. HSE06's thermodynamic levels in two silicate glasses failed against redox potentials in melts: under 80% of pairs were in order, and changes were worse than predicting none. A melt compensates each charge and these cells don't, and the errors follow the defect's charge, by about 1 eV for each unit.", "definitions": "A level is the Fermi level at which two relaxed charges are equal in energy, whatever barrier lies between them. A vertical level keeps the atoms of its first charge, and has no attraction between electron and hole. Each method's edges are its own highest filled and lowest empty levels of the same cell with nothing added. They can be tail states, and they and the film's own traps can lie on the miscoordinated atoms that a fast quench leaves. U is the level at which a charge gains an electron less that at which it loses one. It is given only at sites where every carrier is on or beside the defect, and the spin on the V changes in both steps with no bond between anions made or broken, so its mean needn't be the difference of the mean levels. A carrier counts as spread if under about half of it lies in a sphere of 15 atoms' volume. So small a cell can't hold a shallow, hydrogen-like state. A state with no unpaired electron is spin-restricted. Each method has its own state of each charge, which is the lowest that it found, except that one with a spread carrier has to be 0.7 eV lower to count, and one with a carrier trapped elsewhere 0.5 eV. Charges that weren't tried can be lower, as the film itself can trap further carriers. A bond is any contact within 0.45 Å of the covalent radii's sum that no third atom bridges at over 80°. Formation energies have the Fermi level at the method's own valence edge, and exchange atoms with bcc V and ω-Zr. They leave out what the glass itself gained, where undoing the defect shows a gain. If the V held all the change, its formal valence would be the charge plus 4. An atom's spin or share is that in its Voronoi cell.", "charges_tried": ["+1", "0", "−1", "−2"], "site": "1 of 6", "place_angstrom": [2.01, 1.23, 2.18], "bonds_of_the_Zr_that_was_there_in_r2scan": "O at 2.07, O at 2.11, O at 2.13, O at 2.16, O at 2.19, O at 2.21, O at 2.65 Å", "the_host_cells_atoms_by_number_of_bonds_in_r2scan": {"Al": {"4": 6, "5": 12, "6": 2}, "O": {"3": 49, "4": 20, "5": 1}, "Zr": {"5": 1, "6": 5, "7": 11, "8": 3}}, "structure_before_relaxing_made_from_the_r2scan_host": {"lattice_angstrom": [[10.687, 0.014, -0.02], [0.013, 10.925, -0.003], [-0.019, -0.003, 10.468]], "positions_angstrom": {"Al1": [6.76, 8.61, 7.38], "Al2": [6.93, 5.65, 7.02], "Al3": [1.57, 10.05, 5.78], "Al4": [-0.47, 3.11, 3.59], "Al5": [4.49, 10.68, 9.73], "Al6": [6.2, 10.56, 2.06], "Al7": [4.22, 9.47, 6.69], "Al8": [9.28, 9.75, 7.52], "Al9": [1.66, 5.19, 5.63], "Al10": [7.29, 9.53, 4.71], "Al11": [7.59, 9.87, 10.31], "Al12": [4.49, 6.7, 8.56], "Al13": [7.41, 6.09, 4.16], "Al14": [9.52, 4.32, 1.08], "Al15": [3.92, 2.64, 0.07], "Al16": [1.07, 5.98, 2.55], "Al17": [9.47, 0.79, 5.26], "Al18": [6.32, 3.26, 4.87], "Al19": [4.49, 6.58, 5.16], "Al20": [0.92, 8.93, 2.6], "O21": [3.4, 10.61, 5.44], "O22": [5.0, 8.1, 7.64], "O23": [8.96, 2.8, 2.08], "O24": [4.42, 8.3, 1.84], "O25": [9.03, 2.48, 4.87], "O26": [7.28, 6.44, 2.33], "O27": [1.85, 5.67, 0.85], "O28": [8.64, 0.37, 6.73], "O29": [8.76, 5.89, 5.44], "O30": [1.59, 9.46, 4.12], "O31": [7.3, 7.07, 8.02], "O32": [1.84, 4.18, 7.26], "O33": [-0.1, 4.56, 2.58], "O34": [3.35, 9.39, 9.82], "O35": [4.6, 3.74, 5.22], "O36": [5.9, 10.43, 0.28], "O37": [7.5, 9.87, 8.48], "O38": [0.56, 0.66, 5.73], "O39": [7.86, 1.96, 8.69], "O40": [0.34, 3.85, 5.24], "O41": [8.67, 10.65, 4.12], "O42": [4.57, 6.05, 3.49], "O43": [3.37, 0.95, -0.08], "O44": [6.15, 1.55, 5.48], "O45": [7.76, 4.23, 10.83], "O46": [3.23, 2.04, 6.56], "O47": [9.56, 6.17, 0.76], "O48": [4.72, 6.81, 10.28], "O49": [3.39, 5.73, 6.22], "O50": [5.83, 9.82, 3.61], "O51": [10.38, 10.58, 8.75], "O52": [10.85, 1.46, 3.15], "O53": [6.22, 6.38, 5.51], "O54": [2.86, 2.98, 1.46], "O55": [1.32, 1.43, 8.67], "O56": [3.83, 11.28, 2.9], "O57": [-0.14, 3.57, 10.28], "O58": [8.04, 7.96, 3.96], "O59": [2.02, 7.59, 2.29], "O60": [8.65, 0.41, 0.11], "O61": [5.28, 2.63, 3.27], "O62": [5.44, 5.22, 8.05], "O63": [10.5, 7.3, 3.24], "O64": [6.11, 9.84, 6.15], "O65": [4.06, 8.25, 5.14], "O66": [10.73, 9.19, 6.3], "O67": [0.7, 6.62, 6.08], "O68": [2.1, 5.26, 3.86], "O69": [5.67, 2.58, 10.62], "O70": [5.45, 2.52, 7.94], "O71": [8.13, 8.13, -0.07], "O72": [1.08, 8.46, 9.91], "O73": [8.28, 4.87, 8.16], "O74": [7.13, 3.94, 6.31], "O75": [0.46, 0.96, 0.63], "O76": [10.11, 9.51, 1.95], "O77": [4.85, 10.79, 8.02], "O78": [7.09, 1.13, 2.26], "O79": [2.7, 6.63, 8.82], "O80": [5.02, 4.55, 1.55], "O81": [10.09, 2.78, 7.62], "O82": [0.17, 5.92, 8.7], "O83": [8.25, 8.75, 6.21], "O84": [7.69, 9.65, 1.75], "O85": [3.33, 3.76, 9.31], "O86": [1.99, 10.05, 1.59], "O87": [2.6, 2.41, 3.89], "O88": [2.4, 9.23, 7.21], "O89": [7.17, 4.32, 3.7], "O90": [9.74, 8.08, 8.17], "Zr91": [3.94, 3.85, 7.23], "Zr92": [6.78, 3.53, 9.09], "Zr93": [1.47, 4.69, 9.6], "Zr94": [6.59, 0.8, 7.35], "Zr95": [9.14, 0.49, 2.08], "Zr96": [9.2, 3.98, 6.33], "Zr97": [3.71, 4.08, 3.12], "Zr98": [3.67, 9.29, 3.45], "Zr99": [9.92, 1.6, 9.38], "Zr100": [9.8, 7.68, 5.22], "Zr101": [2.82, 7.72, 0.36], "Zr102": [8.96, 6.59, 9.25], "Zr103": [1.26, 2.2, 6.86], "Zr104": [5.43, 6.49, 1.69], "Zr105": [4.16, 1.43, 4.74], "Zr106": [1.51, 10.52, 9.91], "Zr107": [8.81, 7.86, 1.89], "Zr108": [6.8, 3.1, 1.9], "Zr109": [1.06, 7.73, 7.9], "V110": [2.01, 1.23, 2.18]}}, "gap_in_hse06_ev": 5.54, "gap_in_r2scan_ev": 4.32, "levels": [{"charges": "+1/0", "above_valence_edge_in_hse06_ev": 1.73, "below_conduction_edge_in_hse06_ev": 3.81, "above_valence_edge_in_r2scan_ev": 1.38}, {"charges": "0/−1", "above_valence_edge_in_hse06_ev": 2.56, "below_conduction_edge_in_hse06_ev": 2.98, "above_valence_edge_in_r2scan_ev": 2.06}, {"charges": "−1/−2", "above_valence_edge_in_hse06_ev": 4.08, "below_conduction_edge_in_hse06_ev": 1.46, "above_valence_edge_in_r2scan_ev": 3.32}], "vertical_levels": [{"from_charge": "+1", "to_charge": "0", "above_valence_edge_in_hse06_ev": 3.09, "below_conduction_edge_in_hse06_ev": 2.45}, {"from_charge": "0", "to_charge": "+1", "above_valence_edge_in_hse06_ev": 0.41, "below_conduction_edge_in_hse06_ev": 5.13}, {"from_charge": "0", "to_charge": "−1", "above_valence_edge_in_hse06_ev": 3.81, "below_conduction_edge_in_hse06_ev": 1.73}, {"from_charge": "−1", "to_charge": "0", "above_valence_edge_in_hse06_ev": 1.36, "below_conduction_edge_in_hse06_ev": 4.18}, {"from_charge": "−1", "to_charge": "−2", "above_valence_edge_in_hse06_ev": 5.59, "below_conduction_edge_in_hse06_ev": -0.05, "notes_on_hse06": ["Here it lies within the conduction band."]}, {"from_charge": "−2", "to_charge": "−1", "above_valence_edge_in_hse06_ev": 2.58, "below_conduction_edge_in_hse06_ev": 2.97}], "u_by_charge_in_hse06_ev": {"0": 0.83, "−1": 1.52}, "states_in_hse06": [{"charge": "+1", "unpaired_electrons": 0, "lowest_of_the_charges_tried_at_fermi_levels": "below 1.73 eV", "formation_energy_in_r2scan_ev": 2.54, "correction_included_in_hse06_ev": -0.01, "bonds_of_the_added_V": "O at 1.64, O at 1.75, O at 1.80, O at 1.95, O at 1.99 Å", "unpaired_electrons_tried_in_either_method": [0], "starts": {"HSE06": 1, "r²SCAN": 8}, "largest_force_ev_per_angstrom": 0.041, "relaxed_positions_of_atoms_that_moved_over_0.15_angstrom": {"Al5": [4.67, 10.71, 9.72], "Al10": [7.42, 9.4, 4.76], "Al16": [0.99, 5.85, 2.56], "Al20": [0.88, 8.95, 2.81], "O21": [3.3, 10.53, 5.29], "O24": [4.65, 8.25, 1.75], "O27": [1.86, 5.82, 0.97], "O29": [8.94, 5.87, 5.34], "O30": [0.99, 9.09, 4.51], "O34": [3.48, 9.5, 10.01], "O43": [3.47, 1.01, -0.44], "O50": [6.06, 9.33, 3.6], "O52": [10.87, 1.61, 3.04], "O54": [2.78, 2.81, 1.44], "O55": [1.3, 1.58, 8.57], "O56": [4.56, 11.08, 2.91], "O58": [8.34, 7.95, 3.97], "O59": [2.34, 8.22, 2.28], "O63": [10.69, 7.27, 3.04], "O66": [10.75, 9.2, 6.64], "O72": [1.24, 8.65, 9.94], "O75": [0.91, 0.96, 0.64], "O86": [2.08, 10.76, 2.62], "O87": [2.6, 2.28, 3.74], "O88": [2.41, 9.5, 7.41], "O90": [9.72, 8.14, 8.45], "Zr98": [3.93, 9.21, 3.44], "Zr100": [10.04, 7.82, 5.22], "Zr101": [2.97, 7.78, 0.37], "Zr103": [1.21, 2.3, 6.72], "Zr106": [1.76, 10.69, 9.54], "Zr109": [1.01, 7.79, 8.08], "V110": [1.7, 1.38, 2.2]}}, {"charge": "0", "unpaired_electrons": 1, "carriers": "on or beside the defect", "lowest_of_the_charges_tried_at_fermi_levels": "above 1.73 eV and below 2.56 eV", "formation_energy_in_r2scan_ev": 3.92, "bonds_of_the_added_V": "O at 1.82, O at 1.85, O at 1.86, O at 1.91, O at 2.07 Å", "atoms_with_most_spin": [{"atom": "V110", "spin": 0.97}], "other_minima": [{"uncorrected_energy_over_this_in_hse06_ev": 0.33, "unpaired_electrons": 1}], "unpaired_electrons_tried_in_either_method": [1], "starts": {"HSE06": 2, "r²SCAN": 12}, "largest_force_ev_per_angstrom": 0.036, "relaxed_positions_of_atoms_that_moved_over_0.15_angstrom": {"Al20": [0.99, 9.15, 2.72], "O21": [3.3, 10.57, 5.28], "O24": [4.16, 8.13, 1.93], "O30": [1.11, 8.97, 4.43], "O34": [3.4, 9.44, 10.03], "O43": [3.48, 0.97, -0.43], "O50": [6.0, 9.38, 3.55], "O52": [10.9, 1.53, 2.99], "O54": [2.79, 2.73, 1.41], "O55": [1.3, 1.58, 8.55], "O56": [4.59, 11.21, 2.93], "O59": [1.65, 7.71, 2.03], "O63": [10.33, 7.01, 3.25], "O66": [10.73, 9.18, 6.55], "O72": [1.16, 8.63, 9.84], "O75": [0.84, 0.8, 0.58], "O86": [2.18, 10.48, 2.51], "O87": [2.61, 2.31, 3.77], "O88": [2.4, 9.42, 7.33], "O90": [9.7, 8.11, 8.36], "Zr98": [3.93, 9.37, 3.51], "Zr100": [9.97, 7.75, 5.16], "Zr103": [1.21, 2.27, 6.7], "Zr106": [1.71, 10.67, 9.55], "V110": [1.8, 1.34, 2.13]}}, {"charge": "−1", "unpaired_electrons": 2, "carriers": "on or beside the defect", "lowest_of_the_charges_tried_at_fermi_levels": "above 2.56 eV and below 4.08 eV", "formation_energy_in_r2scan_ev": 5.98, "correction_included_in_hse06_ev": 0.2, "bonds_of_the_added_V": "O at 1.90, O at 1.95, O at 1.98, O at 2.08, O at 2.11 Å", "atoms_with_most_spin": [{"atom": "V110", "spin": 1.86}], "other_minima": [{"uncorrected_energy_over_this_in_hse06_ev": 0.28, "unpaired_electrons": 2}], "unpaired_electrons_tried_in_either_method": [0, 2], "starts": {"HSE06": 2, "r²SCAN": 15}, "largest_force_ev_per_angstrom": 0.026, "relaxed_positions_of_atoms_that_moved_over_0.15_angstrom": {"Al20": [1.0, 9.13, 2.71], "O21": [3.28, 10.58, 5.27], "O24": [4.16, 8.13, 1.92], "O30": [1.06, 8.96, 4.43], "O33": [-0.03, 4.46, 2.49], "O34": [3.38, 9.45, 10.04], "O43": [3.44, 0.99, -0.36], "O50": [6.0, 9.4, 3.55], "O55": [1.3, 1.56, 8.57], "O56": [4.59, 11.23, 2.93], "O59": [1.65, 7.67, 2.04], "O63": [10.31, 6.98, 3.26], "O66": [10.72, 9.18, 6.55], "O72": [1.14, 8.61, 9.85], "O75": [0.65, 0.77, 0.56], "O86": [2.23, 10.37, 2.46], "O90": [9.69, 8.11, 8.36], "Zr98": [3.92, 9.39, 3.48], "Zr100": [9.97, 7.75, 5.16], "Zr103": [1.22, 2.25, 6.72], "Zr106": [1.65, 10.69, 9.66], "V110": [1.83, 1.34, 2.21]}}, {"charge": "−2", "unpaired_electrons": 3, "carriers": "on or beside the defect", "lowest_of_the_charges_tried_at_fermi_levels": "above 4.08 eV", "formation_energy_in_r2scan_ev": 9.3, "correction_included_in_hse06_ev": 0.61, "bonds_of_the_added_V": "O at 2.09, O at 2.10, O at 2.14, O at 2.19, O at 2.19 Å", "atoms_with_most_spin": [{"atom": "V110", "spin": 2.7}], "unpaired_electrons_tried_in_either_method": [1, 3], "starts": {"HSE06": 1, "r²SCAN": 14}, "largest_force_ev_per_angstrom": 0.018, "relaxed_positions_of_atoms_that_moved_over_0.15_angstrom": {"Al4": [-0.63, 3.1, 3.6], "Al16": [0.92, 5.95, 2.51], "Al17": [9.53, 0.81, 5.12], "Al20": [1.03, 9.19, 2.53], "O24": [4.01, 8.11, 1.96], "O29": [8.65, 5.89, 5.63], "O30": [1.69, 9.28, 4.12], "O33": [-0.07, 4.42, 2.5], "O43": [3.45, 0.94, -0.31], "O50": [5.95, 9.39, 3.53], "O52": [10.52, 1.36, 3.4], "O55": [1.32, 1.54, 8.84], "O56": [4.46, 11.19, 2.9], "O59": [1.44, 7.62, 1.93], "O63": [10.28, 6.96, 3.39], "O72": [1.1, 8.62, 9.84], "O75": [0.25, 0.95, 0.7], "O76": [10.08, 9.5, 2.14], "O86": [2.03, 10.33, 1.68], "Zr97": [3.63, 4.08, 2.99], "Zr98": [3.83, 9.38, 3.53], "Zr106": [1.6, 10.69, 10.07], "V110": [1.66, 1.5, 2.22]}}]}